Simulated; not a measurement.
{"material": "amorphous Zr₆₅Ti₂₂Bi₁₃ oxide", "nominal_atomic_percent": {"Bi": 4.43, "O": 65.93, "Ti": 7.5, "Zr": 22.15}, "how_its_cells_were_made": "The learned potential PET-MAD-S 1.6 cooled 6 melts of about 99 atoms (starting temperature 3500 to 4100 K) at 78 to 240 K/ps, with its pressure corrected to DFT's, to 45% of their starting temperature, and then to 300 K in a few ps. VASP, in r²SCAN+rVV10 without spin, then relaxed each glass's atoms and volume at 0 K. Springs kept the hot anions from pairing. So fast a quench leaves more disorder than a real glass has, and the composition may really crystallise or unmix.", "cell": "Number 5 of 6. One cell's values scatter about the glass's.", "atoms_in_the_cell": {"Bi": 4, "O": 64, "Ti": 7, "Zr": 22}, "structure": {"method": "A learned potential's quench, last relaxed in r²SCAN+rVV10 by our DFT code.", "cubic_cell_side_angstrom": 10.686, "positions_angstrom": {"Bi": [[3.98, 5.14, 4.48], [1.41, 5.52, 2.4], [0.2, 9.26, 8.1], [4.03, 1.15, 3.14]], "O": [[1.57, 2.22, 6.54], [10.44, 2.14, 0.94], [7.7, 2.77, 1.04], [8.13, 7.0, 3.89], [6.64, 10.13, 6.92], [4.65, 3.99, 8.69], [6.34, 1.95, 3.33], [9.7, 1.65, 3.85], [7.76, 4.29, 3.71], [1.7, 1.46, 3.15], [5.34, 0.14, 4.93], [10.45, 3.44, 9.34], [2.79, 7.2, 1.4], [2.76, 6.32, 9.22], [0.83, 9.57, 4.19], [7.67, 1.62, 5.45], [2.25, 6.67, 4.37], [8.31, 9.86, 4.27], [10.14, 4.37, 2.35], [5.24, 10.08, 0.96], [0.29, 10.14, 1.44], [7.21, 7.68, 6.38], [2.65, 10.59, 5.77], [0.24, 7.41, 2.21], [2.88, 9.79, 1.27], [2.43, 9.05, 9.53], [7.21, 4.99, 7.35], [3.94, 2.44, 4.89], [2.02, 7.61, 6.85], [0.38, 0.56, 8.96], [6.04, 7.6, 0.8], [5.8, 4.12, 5.34], [2.96, 4.85, 6.39], [3.97, 8.79, 3.78], [10.48, 7.4, 5.21], [0.83, 4.4, 4.55], [7.73, 0.25, 1.8], [10.3, 0.12, 6.33], [2.28, 4.38, 0.52], [8.09, 5.64, 1.17], [4.31, 8.68, 6.38], [2.19, 3.26, 8.79], [9.27, 4.99, 5.79], [8.07, 4.32, 9.58], [5.34, 1.96, 7.0], [5.72, 5.69, 2.69], [4.39, 3.05, 2.03], [5.19, 1.61, 10.25], [8.03, 7.04, 9.38], [0.16, 5.52, 7.81], [8.8, 9.46, 8.01], [7.31, 9.81, 10.1], [3.36, 0.97, 8.3], [10.49, 5.65, 0.05], [5.45, 6.98, 8.54], [5.58, 4.45, 0.3], [4.9, 9.53, 8.75], [8.54, 8.17, 1.51], [7.93, 1.51, 8.82], [9.7, 2.52, 7.1], [2.62, 1.53, 0.36], [6.31, 8.58, 2.95], [10.49, 8.2, 10.07], [5.37, 6.68, 5.05]], "Ti": [[9.17, 7.05, 0.07], [7.04, 9.31, 1.15], [5.9, 2.28, 5.26], [1.06, 1.09, 1.41], [0.63, 2.13, 8.18], [8.04, 0.83, 3.63], [7.12, 6.76, 2.26]], "Zr": [[9.13, 4.31, 7.82], [6.01, 8.75, 5.01], [4.37, 8.37, 1.87], [9.39, 3.83, 0.48], [3.5, 3.04, 7.17], [3.88, 3.28, 10.62], [1.34, 8.56, 0.76], [6.33, 3.79, 2.16], [7.23, 5.73, 5.43], [6.23, 5.21, 9.19], [6.92, 8.55, 8.29], [2.45, 8.61, 5.07], [1.35, 5.03, 9.49], [4.53, 0.02, 6.95], [3.57, 7.81, 8.25], [3.74, 10.67, 10.17], [9.63, 3.72, 4.15], [9.77, 8.35, 3.67], [7.1, 1.19, 10.52], [0.98, 0.81, 5.04], [0.9, 5.89, 5.92], [8.45, 0.63, 7.1]]}}, "density": {"method": "The volume that VASP's r²SCAN+rVV10 gave after the learned potential's quench.", "known_error": "It was 4% from the measured density (root mean square) in 45 oxide glasses and dense films.", "g_per_cm3": 5.72}, "thermal_conductivity": {"method": "Calculated by the harmonic theory of Allen and Feldman, in r²SCAN+rVV10 without spin, by our plane-wave PAW DFT code. That relaxed the cell's atoms again at its volume, to 0.003 eV/Å, and found its force constants by perturbation theory, at 500 eV and Γ. They were interpolated to 4×4×4 wavevectors, with the long-ranged forces of the Born charges. A mode's diffusivity sums its couplings to the others by the heat flux, and we gave that sum's delta function a Gaussian's standard deviation of 1.2 meV, which is four spacings of the lower half of the modes. The modes have Bose–Einstein statistics, and the structure is frozen at every temperature. Anharmonicity, the long free paths of sound waves, any electrons' heat and a film's interfaces are left out.", "known_error": "It usually reads low, and it failed its check on films. For about 55 bulk oxide glasses at room temperature, it gave a median 0.8 of the measured value, and 0.65 to 1.1 for eight in ten. About a quarter of those were measured as diffusivities, which we multiplied by our own heat capacities. For 19 oxide and nitride films the median was 0.8 too, but that range was 0.5 to 1.6, and it predicted the changes between one laboratory's films no better than assuming none. In–Zn and In–Ga–Zn oxides read 0.45 to 0.75, and no oxide of Hf or Zr could be checked. Other temperatures are nearly unchecked, and the cold values can be much lower still, as Si₃N₄'s was at 100 K.", "at_300_k_w_per_m_k": 0.945, "along_x_y_and_z_at_300_k_w_per_m_k": [0.972, 0.928, 0.934], "by_temperature_w_per_m_k": {"100 K": 0.438, "150 K": 0.633, "200 K": 0.774, "250 K": 0.874, "300 K": 0.945, "400 K": 1.03, "500 K": 1.08, "600 K": 1.11}}, "dielectric_response": {"method": "Perturbation theory in r²SCAN+rVV10 by our DFT code, on a shifted 2×2×2 mesh, with the ions' part from the harmonic modes at Γ. One soft mode can dominate that part in a cell.", "known_error": "These weren't themselves checked against measurements. In 356 oxide cells both constants were a median 2% above those of a method in VASP, whose static constant erred by about 25% against measured oxides. That one was 1.6 to 1.8 times too high for five of nine films with much La or Zr, and only 0.4 to 0.6 of the four highest measured constants, those of Nb₂O₅, SrTa₂O₆, LaLuO₃ and a bismuth borate.", "electronic_dielectric_constant": 5.01, "static_dielectric_constant": 24.3, "mean_born_charges_e": {"Bi": 4.47, "O": -2.63, "Ti": 4.81, "Zr": 5.31}}, "notes_on_the_results": {"remarks": ["1 of the 6 melts showed Bragg peaks at first, and ended amorphous only when cooled again, faster."]}, "run_times": ["r²SCAN+rVV10 relaxation, perturbation theory with a field and Allen–Feldman sums in our DFT code (97 atoms): 514 s on 16 vCPUs (AMD EPYC)."]}